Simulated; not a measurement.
{"formula": "BiAlO3", "space_group": "R3c", "property": "vacancy", "of": {"defect": "Bi vacancy", "charge": 0}, "method": {"name": "r²SCAN supercell, relaxed in a fixed cell", "program": "dft", "known_error": "In 25 pure metals the vacancy's energy was 0.3 eV from the measured one on average and up to 1.1 eV off, and five vacancies other than O's in compounds with a gap were 0.2 to 1.1 eV too low; no alloy or metallic compound was checked, and of magnetic compounds only two oxides, whose O vacancies were 0.3 and 0.9 eV too high."}, "notes": ["It is in a supercell of 80 atoms that repeats every 10.7 Å.", "In the compound the chemical potential of Bi is at most its element's, and wherever it is lower, the vacancy costs less by as much.", "Only the neutral defect was calculated, though in a crystal with a gap a charged one may cost less.", "The values leave out spin–orbit coupling.", "The remaining notes are on the crystal's structure and ground state.", "The measured crystal that matches it was made under high pressure, and may be only metastable at normal pressure.", "A real form can lie above another if it is made at high pressure or temperature. DFT can also misrank two forms, as r²SCAN puts rutile above anatase, and hcp Co above bcc.", "With spin–orbit coupling a gap in r²SCAN is usually too narrow, so it needn't be nearer the real one than the gap without."], "caution": "Some of these results are doubtful; see the notes after them.", "structure": {"cell": {"a": 5.373, "c": 13.358}, "sites": [["Bi", "6a", 0, 0, 0], ["Al", "6a", 0, 0, 0.2241], ["O", "18b", 0.1352, 0.3445, 0.295]], "relaxed_in": "r²SCAN", "starting_structure": "a measured one from the Crystallography Open Database"}, "values": {"formation_energy_with_its_atom_put_in_its_element_eV": 6.54, "the_same_with_no_atom_moved_eV": 7.68, "element_as": "rhombohedral Bi (space group R-3m)", "change_of_net_moment_muB": 2.8}, "ground_state": {"method": "r²SCAN", "program": "dft", "energy_above_hull_meV_per_atom": 53, "magnetic_order": "none"}, "notes_on_the_results": {"notes": ["Relaxing moves the nearest atoms: 6 O by 0.04 to 0.23 Å outwards.", "The crystal's gap in r²SCAN is 3.45 eV, and the vacancy leaves 3.0 empty states about 0.1 eV above the valence band.", "Many real oxides, nitrides and halides trap a hole on one or two anions beside a cation's vacancy, and a functional without exact exchange tends to spread it. So such a vacancy's empty levels may lie much deeper in the gap, and nothing here shows that it is a shallow acceptor.", "A learned potential (PET-OMat) gave DFT its first guess, and found no other low minimum by pushing the atoms around this vacancy. Four further starting structures for DFT had a new bond between two of the vacancy's anions. Those gave no clearly lower form. Also relaxed: the same site from a starting structure with bonded anions, 0.41 eV higher (its largest move is O's 1.35 Å and its shortest new contact is O–O at 1.37 Å); the same site from a starting structure with bonded anions, 0.53 eV higher (its largest move is O's 1.35 Å and its shortest new contact is O–O at 1.37 Å); the same site from a starting structure with bonded anions, 0.61 eV higher (its largest move is O's 1.34 Å and its shortest new contact is O–O at 1.36 Å); the same site from a starting structure with bonded anions, 0.79 eV higher.", "The remaining notes are on the crystal's structure and ground state.", "Another structure of this formula, one built by analogy with a form of BiGaO₃, in space group Pcca, lies 7 meV per atom below the crystal.", "Without spin–orbit coupling, a wide gap in r²SCAN of an oxide of Bi is typically within about 10% of the measured edge of absorption."]}, "run_times": {"this_property": ["The learned potential PET-OMat, relaxations of a supercell with a vacancy (79 atoms, 1 defect position): 36 s on 16 vCPUs (Intel Xeon).", "r²SCAN relaxation in a fixed cell, 11 runs (9 k-points): from 23 s (79 atoms, 6 steps) to 2.2 min (79 atoms, spin-polarised, 8 steps) on 16 vCPUs (AMD EPYC), summing to 13 min.", "r²SCAN single point, 14 runs (79 atoms, spin-polarised): from 24 s to 71 s (both of those: 9 k-points) on 16 vCPUs, summing to 9.6 min.", "r²SCAN single point, 2 runs (10 atoms): 5 s (72 k-points) and 5 s (128 k-points) on 4 vCPUs (AMD EPYC).", "Together these used 6.3 vCPU-hours.", "Its runs, timed or not, include those on the perfect crystal, but not any shared ones behind its element's energy."]}}